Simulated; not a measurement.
{"formula": "CrTaF6", "space_group": "Fm-3m", "property": "phonon spectrum", "method": {"name": "harmonic phonons by finite displacements in r²SCAN+U", "program": "Our DFT code for the forces and phonopy 4.13 for the interpolation, with our own scripts for the force constants and sums", "known_error": "In our tests of r²SCAN, 11 of 136 crystals with a measured structure had an imaginary mode, and in 7 crystals whose lowest mode was at 20i to 73i cm⁻¹, VASP's lay within 9 cm⁻¹ of it."}, "notes": ["The force constants are from frozen waves at 4 distinct wavevectors, on a superlattice that is at least 11 Å across.", "Its magnetic state has less symmetry than its space group, as has any distortion that comes with it, which can split modes, and where it makes two kinds of one named point, the softer is listed.", "The zone's boundary is listed only where a wave doubles the cell.", "The dispersion's lines are in the reciprocal axes of the conventional cell, and run from Γ up to the wave that doubles the primitive cell. A point with * is interpolated, which is least sure for the lowest branches, and can make a real mode imaginary. The moments make some equivalent directions unlike. Each line is only one of those, and its indices don't say which. Without the LO–TO splitting, its longitudinal modes may be too low at ζ = 0, and any interpolated point is less sure.", "A negative frequency is an imaginary one.", "The values leave out spin–orbit coupling.", "The remaining notes are on the crystal's structure and ground state.", "The ground state's two gaps alone don't show whether spin–orbit coupling has inverted the bands.", "In our tests on five chlorides and bromides, the gap in r²SCAN with a U was up to 1.5 eV too narrow. We have tested no fluoride, whose gap may be several eV too narrow.", "r²SCAN+U can choose the wrong magnetic order, or give one to a crystal that really has none."], "caution": "Some of these results are doubtful; see the notes after them.", "structure": {"cell": {"a": 8.435}, "sites": [["Cr", "4a", 0, 0, 0], ["Ta", "4b", 0.5, 0.5, 0.5], ["F", "24e", 0.2722, 0, 0]], "relaxed_in": "r²SCAN+U (U = 1 eV on Cr)", "starting_structure": "a calculated one from the Alexandria database"}, "values": {"has_imaginary_modes": true, "most_imaginary_frequency_cm-1": -98, "most_imaginary_at": "X", "highest_frequency_cm-1": 576, "optical_frequencies_at_gamma_cm-1": [-85, -85, -83, -68, -64, -60, -60, -26, -26, 193, 194, 194, 237, 237, 238, 469, 501, 546, 547, 547, 576], "frequencies_at_zone_boundary_cm-1": {"X": [-98, -83, -68, -63, -59, -50, -24, -20, -6, 101, 102, 126, 177, 179, 189, 229, 233, 240, 450, 498, 549, 549, 550, 557], "L": [-76, -71, -69, -54, -46, -46, -32, 12, 55, 104, 108, 110, 155, 164, 190, 232, 233, 237, 498, 499, 522, 548, 562, 569]}, "dispersion_cm-1": {"(ζ, 0, 0)": {"ζ = 0": [-85, -85, -83, -68, -64, -60, -60, -26, -26, 0, 0, 0, 193, 194, 194, 237, 237, 238, 469, 501, 546, 547, 547, 576], "ζ = 1/4*": [-80, -79, -79, -70, -58, -57, -37, -24, -14, -2, 4, 52, 187, 191, 192, 236, 237, 237, 473, 500, 544, 547, 548, 576], "ζ = 1/2*": [-86, -74, -72, -64, -59, -57, -28, -12, 8, 62, 63, 102, 177, 187, 187, 233, 235, 239, 472, 499, 540, 549, 550, 572], "ζ = 3/4*": [-94, -79, -69, -63, -58, -55, -23, -19, 5, 92, 93, 122, 181, 181, 182, 230, 233, 240, 458, 499, 543, 549, 550, 564], "ζ = 1": [-98, -83, -68, -63, -59, -50, -24, -20, -6, 101, 102, 126, 177, 179, 189, 229, 233, 240, 450, 498, 549, 549, 550, 557]}, "(ζ, ζ, 0)": {"ζ = 0": [-85, -85, -83, -68, -64, -60, -60, -26, -26, 0, 0, 0, 193, 194, 194, 237, 237, 238, 469, 501, 546, 547, 547, 576], "ζ = 1/4*": [-81, -72, -70, -64, -59, -54, -32, -6, 7, 16, 56, 56, 182, 189, 190, 235, 236, 238, 478, 499, 542, 546, 548, 575], "ζ = 1/2*": [-79, -66, -64, -52, -52, -49, -44, -13, 28, 85, 108, 109, 162, 178, 184, 232, 234, 237, 493, 497, 529, 546, 552, 569], "ζ = 3/4*": [-87, -78, -71, -61, -58, -46, -33, -23, 12, 113, 114, 117, 171, 178, 183, 230, 233, 238, 497, 498, 517, 548, 555, 557], "ζ = 1": [-97, -97, -75, -64, -51, -51, -31, -19, -19, 109, 109, 126, 182, 182, 184, 229, 229, 241, 493, 497, 517, 550, 550, 556]}, "(ζ, ζ, ζ)": {"ζ = 0": [-85, -85, -83, -68, -64, -60, -60, -26, -26, 0, 0, 0, 193, 194, 194, 237, 237, 238, 469, 501, 546, 547, 547, 576], "ζ = 1/8*": [-83, -79, -78, -68, -61, -60, -46, -16, -10, 20, 29, 29, 189, 190, 193, 236, 237, 238, 472, 500, 544, 547, 548, 576], "ζ = 1/4*": [-81, -73, -70, -62, -61, -50, -34, -25, 37, 56, 67, 69, 179, 182, 191, 234, 235, 238, 481, 499, 537, 547, 552, 574], "ζ = 3/8*": [-78, -71, -70, -56, -46, -44, -38, -19, 51, 90, 96, 98, 164, 171, 190, 233, 234, 238, 492, 499, 528, 547, 558, 572], "ζ = 1/2": [-76, -71, -69, -54, -46, -46, -32, 12, 55, 104, 108, 110, 155, 164, 190, 232, 233, 237, 498, 499, 522, 548, 562, 569]}}, "density_of_states": {"bin_width_cm-1": 40, "percent_of_modes": [4, 2, 10, 1, 12, 12, 0, 0, 0, 0, 0, 2, 6, 13, 4], "percent_imaginary": 33.1}, "mean_frequency_cm-1": null, "zero_point_energy_meV_per_atom": null, "vibrational_entropy_J_per_K_mol_atoms": null, "isochoric_heat_capacity_J_per_K_mol_atoms": null}, "ground_state": {"method": "r²SCAN+U", "program": "our DFT code", "energy_above_hull_meV_per_atom": 164, "magnetic_order": "antiferromagnetic"}, "notes_on_the_results": {"notes": ["With so small a gap the electrons are smeared by 0.15 eV, as a metal's are, which can put some of them across it.", "The band gap in r²SCAN+U is too small for Born charges, so the LO–TO splitting is left out near Γ, and the top of each band of modes may be too low. So may the highest frequency, and any gap between the bands may be too wide or not be real.", "There are imaginary modes at 4 of the 4 wavevectors that were calculated. The lowest calculated mode is 98i cm⁻¹ at X. It has 74% of its kinetic energy on F and 24% on Cr, and moves the atoms mostly across the wavevector. F moves furthest. So the crystal would distort at 0 K, unless zero-point motion prevents it. Heat can make such a structure stable, which harmonic phonons can't show.", "The sums over the modes don't count as values, since they need every mode to be real. With every imaginary mode, which is 33.1% of all, taken as a real one of the same size, the sums over the zone give a mean frequency of 216 cm⁻¹, a zero-point energy of 40.2 meV per atom, and at 298 K an entropy of 37.3 and a heat capacity of 21.8 J/(K·mol of atoms). The lowest gap in the spectrum runs from 126 to 153 cm⁻¹.", "The forces are those of its calculated antiferromagnetic order at 0 K.", "The remaining notes are on the crystal's structure and ground state.", "Another structure of this formula, one built by analogy in space group I4/mmm, lies 50 meV per atom below the crystal.", "The lowest calculated mixture of competing phases rests on the fitted energy of Cr, with which that metal's compounds are usually off by 0.1 eV for each of its atoms, and seldom by over 0.3. Alloys and other metal-rich compounds of Cr are left out in r²SCAN+U, and one of them might lower the mixture."]}, "run_times": {"this_property": ["Our DFT code, r²SCAN+U single point, 25 runs (spin-polarised): from 17 s (16 atoms, 288 k-points) to 3.1 min (32 atoms, 144 k-points) on 16 vCPUs, summing to 37 min.", "phonopy, phonon spectrum and thermal properties from given force constants (8 atoms): 2 s on 4 vCPUs (Intel Xeon).", "phonopy, phonon density of states from given force constants (8 atoms): 1 s on 4 vCPUs (Intel Xeon).", "phonopy, phonon dispersion from given force constants (8 atoms): 2 s on 4 vCPUs (Intel Xeon).", "Together these used 9.8 vCPU-hours."]}}